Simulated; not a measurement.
{"formula": "Rb2PuBr6", "space_group": "P4/mnc", "property": "magnetic ground state among collinear orders", "method": {"name": "r²SCAN+rVV10", "program": "dft", "known_error": "On compounds of Ce, Yb and the actinides in our tests, it told rightly whether a magnet has a net moment or is an antiferromagnet in 29 of 41, and gave moments to 30 of 43 that have no magnetic order."}, "notes": ["The moments are spins alone, and a site's is that within a sphere whose radius is about 0.4 of its atom's shortest bond.", "A label such as Br1 counts that element's sites, in the structure's order.", "The values with spin–orbit coupling rest on a further run, with no atom moved and the spins started along c. All the others leave it out. A small change in an actinide's spin doesn't show that the coupling matters little.", "A partly filled 5f shell has several states in r²SCAN, and a calculation can end in one that is up to 0.1 eV per atom above the lowest, with another gap and another ranking of the magnetic orders.", "The moments on plutonium are the spins alone, without the orbital moment, which opposes the spin and is usually as large or larger. The real moments on plutonium, and their order, may be quite different, or they may vanish.", "r²SCAN puts the filled 5f levels of plutonium too high and the empty ones too low, so the real gap may be much wider than r²SCAN's, as it was by 1.5 to 2 eV in our tests of three dioxides."], "caution": "Some of these results are doubtful; see the notes after them.", "structure": {"cell": {"a": 7.517, "c": 11.151}, "sites": [["Rb", "4d", 0, 0.5, 0.25], ["Pu", "2a", 0, 0, 0], ["Br", "4e", 0, 0, 0.2479], ["Br", "8h", 0.2096, 0.2984, 0]], "relaxed_in": "r²SCAN+rVV10", "starting_structure": "a guess, made by putting other elements into another crystal's structure, and relaxing or resizing it with learned potentials"}, "values": {"magnetic_order": "ferromagnetic", "kind_of_order_is_decided_in_this_method": false, "net_moment_μB_per_formula_unit": 4.0, "magnetisation_T": 0.15, "site_moments_μB": {"Pu": 4.0, "Br1": -0.04, "Br2": -0.04}, "with_spin_orbit": {"sizes_of_spin_moments_μB": {"Pu": 3.81}, "net_spin_moment_μB_per_formula_unit": 3.88}, "without_it_on_the_same_k_points": {"sizes_of_spin_moments_μB": {"Pu": 4.0}, "net_spin_moment_μB_per_formula_unit": 4.0}, "list_of_orders_from_another_structure_or_filling": [{"order": "spins opposed in half of the Pu–Pu pairs at 7.50 Å and half at 7.70 Å", "energy_meV_per_magnetic_atom": -198}, {"order": "spins opposed in all of the Pu–Pu pairs at 7.50 Å and half at 7.70 Å", "energy_meV_per_magnetic_atom": -3.3}, {"order": "spins opposed in none of the Pu–Pu pairs at 7.50 Å and all at 7.70 Å", "energy_meV_per_magnetic_atom": -2.9}, {"order": "spins opposed in none of the Pu–Pu pairs at 7.50 Å and half at 7.70 Å", "energy_meV_per_magnetic_atom": -1.4}, {"order": "parallel spins", "energy_meV_per_magnetic_atom": 0}]}, "ground_state": {"method": "r²SCAN+rVV10", "program": "dft", "energy_above_hull_meV_per_atom": 0}, "notes_on_the_results": {"notes": ["By their coarse meshes of k-points, the list's energies can be several meV off.", "The magnetic order is undecided, since the lowest states are too close to rank with confidence. One of them has opposed spins and no net moment, and the values are for another.", "This is the lowest state found from five collinear starts. The list's distances and energies, per Pu, are from rougher runs with fewer k-points, on the structure to which parallel spins first relaxed. With the two compared states relaxed and with the full k-points, the best other state lies 0.1 meV per Pu higher.", "Parallel spins gain 206 meV per Pu by a distortion that changes the crystal's symmetry, to which an opposed order led, and the comparison allows for that. Much of that gain may come from another filling of the f orbitals, and not from the atoms' moves.", "A distortion to a lower symmetry strains the crystal by up to 0.8% and shifts atoms by up to 0.02 Å, which is averaged out in the structure that is given.", "The list is from before parallel spins gained 206 meV per Pu, so its differences hold much of that gain, and aren't couplings of the spins."]}}